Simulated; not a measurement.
{"formula": "CaYIn2", "space_group": "Fm-3m", "property": "plasma frequency and Fermi velocity", "method": {"name": "r²SCAN", "program": "The DFT code and BoltzTraP2 26.3.1", "known_error": "In our tests on 28 metals, its plasma frequencies missed the measured ones by 13% in the median and were mostly too high, most of all in the magnets Fe and FeSn, at 1.7 and 2.6 times the measured."}, "notes": ["BoltzTraP2 interpolated the bands from 413 irreducible k-points. The sums over the Fermi surface are at 300 K, without spin–orbit coupling. The plasma frequency is Drude's, unscreened. All electrons are taken to have one mean free path λ, which isn't calculated. Correlations that make electrons heavier are left out."], "caution": "The crystal's structure or ground state is in some doubt; see the notes after the results.", "values": {"plasma_frequency_eV": 4.94, "rms_fermi_velocity_1e5_m_per_s": 7.42, "resistivity_times_mean_free_path_1e-16_ohm_m2": 15.5}, "structure": {"cell": {"a": 7.586}, "sites": [["Ca", "4a", 0, 0, 0], ["Y", "4b", 0.5, 0.5, 0.5], ["In", "8c", 0.25, 0.25, 0.25]], "relaxed_in": "r²SCAN", "starting_structure": "a calculated one from the Alexandria database"}, "ground_state": {"method": "r²SCAN", "program": "dft", "energy_above_hull_meV_per_atom": 28, "magnetic_order": "none"}, "notes_on_the_results": {"notes": ["On their own k-mesh, these sums have 0.46 states per eV and atom at the Fermi level.", "The remaining notes are on the crystal's structure and ground state.", "Another structure of this formula, one from Alexandria in space group P4/mmm, lies 19 meV per atom below the crystal."]}, "run_times": {"this_property": ["r²SCAN single point with band energies, 7 runs (4 atoms, 432 k-points): from 6 s (bands at 35 k-points) to 17 s (bands at 320 k-points) on 4 vCPUs (AMD EPYC), summing to 81 s.", "BoltzTraP2, band interpolation and Boltzmann transport, 4 runs (4 atoms, 4 bands): from 8 s (35 irreducible k-points) to 11 s (413 irreducible k-points) on 4 vCPUs (AMD EPYC), summing to 35 s.", "Together these used 7.7 vCPU-minutes."]}}